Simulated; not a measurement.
{"formula": "PbMoF5", "space_group": "C2/c", "property": "magnetic ground state among collinear orders", "method": {"name": "r²SCAN+U (U = 2.7 eV on Mo)", "program": "dft", "known_error": "On oxides and halides with a U in our tests, it told rightly whether a magnet has a net moment or is an antiferromagnet in 158 of 184, missed measured ordered moments by 0.3 μB on average, and gave an order to 10 of 11 that really have none. Its competing phases and elements may have used any of our builds. Put on one zero, their energies agreed within 0.13 meV per atom in nine of ten, but about one magnetic run in fifty ended in another state."}, "notes": ["The moments are spins alone, and a site's is that within a sphere whose radius is about 0.4 of its atom's shortest bond. That holds only a third to three quarters of a 4d or 5d ion's spin.", "A label such as F3 counts that element's sites, in the structure's order.", "The values with spin–orbit coupling rest on a further run, with no atom moved and the spins started along c. All the others leave it out.", "The gap in r²SCAN+U may be too narrow, but a U on Mo or W can also open a gap in a crystal that is really a metal."], "caution": "Some of these results are doubtful; see the notes after them.", "structure": {"cell": {"a": 9.359, "b": 7.037, "c": 8.117, "beta": 112.21}, "sites": [["Pb", "4e", 0, 0.4696, 0.25], ["Mo", "4a", 0, 0, 0], ["F", "4e", 0, 0.0736, 0.25], ["F", "8f", 0.0238, 0.2902, 0.5498], ["F", "8f", 0.2331, 0.0354, 0.0989]], "relaxed_in": "r²SCAN+U (U = 2.7 eV on Mo)", "starting_structure": "a calculated one from the Alexandria database"}, "values": {"magnetic_order": "antiferromagnetic", "kind_of_order_is_decided_in_this_method": true, "net_moment_μB_per_formula_unit": 0.0, "site_moments_μB": {"Mo": [1.72, -1.72], "F3": [0.04, -0.04]}, "with_spin_orbit": {"sizes_of_spin_moments_μB": {"Mo": 1.71}}, "without_it_on_the_same_k_points": {"sizes_of_spin_moments_μB": {"Mo": 1.72}}, "list_of_orders": [{"order": "spins opposed in all of the Mo–Mo pairs at 4.06 Å and half at 5.85 Å", "energy_meV_per_magnetic_atom": -6.8}, {"order": "the ground state's order (spins opposed in all of the Mo–Mo pairs at 4.06 Å and none at 5.85 Å)", "energy_meV_per_magnetic_atom": -6.7}, {"order": "spins opposed in all of the Mo–Mo pairs at 4.06 Å and all at 5.85 Å", "energy_meV_per_magnetic_atom": -6.7}, {"order": "spins opposed in half of the Mo–Mo pairs at 4.06 Å and none at 5.85 Å", "energy_meV_per_magnetic_atom": -3.2}, {"order": "parallel spins", "energy_meV_per_magnetic_atom": 0}]}, "ground_state": {"method": "r²SCAN+U", "program": "dft", "energy_above_hull_meV_per_atom": 26}, "notes_on_the_results": {"notes": ["By their coarse meshes of k-points, the list's energies can be several meV off.", "Spins are opposed in all of the Mo–Mo pairs at 4.06 Å and in none at 5.85 Å. The spins form alternating (001) layers, 3.8 Å apart. The pairs that F bridges at over 140° are Mo–F–Mo at 4.06 Å (151°), all opposed.", "This is the lowest state found from nine collinear starts. The list's distances and energies, per Mo, are from rougher runs with fewer k-points, on the structure relaxed from parallel spins. With the full k-points, and relaxed only where that promised a gain, this state lies 6.7 meV per Mo below parallel spins. Relaxing this order promised next to no gain, so its structure is the one to which the parallel start relaxed. The order that is lowest in the list has no final run to set against this one, so the pattern of the opposed spins is in doubt. The list leaves out further states, from −3.0 up."]}}